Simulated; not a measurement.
{"formula": "CuInGeSe4", "space_group": "I-4", "property": "point defect", "of": {"defect": "Ge on In's site"}, "method": {"name": "HSE06 supercell at one k-point, with the atoms held where r²SCAN+rVV10 left them after a search in PBEsol, and corrected for its size", "program": "VASP 6.6.1, with our DFT code for the band gap and the permittivities, and pydefect 0.10.1 for the correction", "known_error": "This sort of defect wasn't checked systematically, but donors' levels deeper than 0.1 eV were 0.3 eV from measured ones on average, and anion vacancies' 0.5 eV."}, "notes": ["Charges from +1 to −1 were calculated, in a supercell of 56 atoms whose images lie 11.5 Å apart. There, at one mean-value k-point, away from Γ, VASP relaxed nine defect structures with PBEsol, and then, with r²SCAN+rVV10, the best at each charge that the defect held. A relaxation stops, often at its first step in the second functional, once it is predicted to gain under 4 meV more in the first or 8 meV in the second, and that gain is counted. One that runs out of steps may have up to 50 meV left. The size correction (after Kumagai and Oba) uses a static permittivity of 10.7 to 11.8 by axis.", "Only the nearest neighbours are listed, so longer bonds may be left out.", "The remaining notes are on the crystal's structure and ground state.", "r²SCAN+rVV10 puts Cu's and Ag's filled d levels too high, so such a compound's gap is typically 0.6 to 1.1 eV too narrow, and can close."], "caution": "Some of these results are doubtful; see the notes after them.", "values": {"host_band_gap_eV": 1.74, "stable_charges": [1, 0, -1], "transition_levels": [{"charges": "+1/0", "above_valence_band_eV": 1.32, "below_conduction_band_eV": 0.41}, {"charges": "0/-1", "above_valence_band_eV": 1.45, "below_conduction_band_eV": 0.29}]}, "structure": {"cell": {"a": 5.744, "c": 10.655}, "sites": [["Cu", "2a", 0, 0, 0], ["In", "2b", 0, 0, 0.5], ["Ge", "2c", 0, 0.5, 0.25], ["Se", "8g", 0.2372, 0.232, 0.137]], "relaxed_in": "r²SCAN+rVV10", "starting_structure": "a calculated one from the Materials Project"}, "ground_state": {"method": "r²SCAN+rVV10", "program": "our DFT code", "energy_above_hull_meV_per_atom": 0, "magnetic_order": "none"}, "notes_on_the_results": {"notes": ["VASP then ran HSE06 on three of the defect's structures and on the perfect cell, with the atoms held. Those are the states that were stable in r²SCAN or might become so, and the hybrid hasn't tested any other charge. The valence-band top is the perfect cell's highest level, moved by r²SCAN's step from its k-point to the true top, and the gap of 1.7 eV is HSE06's by our DFT code.", "As the Fermi level rises through the gap, the defect's charge goes from +1 to 0, then −1. (+1/0) lies 1.32 eV above the valence-band top and 0.41 eV below the conduction-band bottom. (0/−1) lies 1.45 eV above the valence-band top and 0.29 eV below the conduction-band bottom.", "Counting from the valence-band top, the study from r²SCAN+rVV10's energies, in the same gap, has (+1/0) at 1.22 eV; (0/−1) at 1.40 eV.", "At a charge of +1, it has 4 Se at 2.43 Å, where In had 4 Se at 2.60 Å. At a charge of 0, with one unpaired electron and 80% of the atoms' spin on four Se and one Ge, it has 4 Se at 2.53 to 2.57 Å, where In had 4 Se at 2.60 Å. At a charge of −1, it has 4 Se at 2.62 to 2.70 Å, where In had 4 Se at 2.60 Å, and lies 0.4 Å off the site.", "The charge 0 is stable by only 0.06 eV, which is within this method's error, so it may not be stable at all.", "Another form of this crystal is 2 meV per atom lower, so this one may be unstable to a distortion that this supercell can't hold."]}, "run_times": {"this_property": ["Our DFT code, r²SCAN single point, 2 runs (7 atoms): 8 s (4×4×4 k-mesh) and 12 s (245 k-points) on 4 vCPUs (AMD EPYC).", "Our DFT code, r²SCAN single point with band energies, 3 runs (7 atoms): from 7 s (4×4×4 k-mesh, bands at 3 k-points) to 14 s (4×4×4 k-mesh, bands at 62 k-points) on 4 vCPUs (AMD EPYC), summing to 28 s.", "Our DFT code, HSE06 single point with band energies (7 atoms, 5×5×5 k-mesh, bands at 2 k-points): 84 s on 16 vCPUs (AMD EPYC).", "Our DFT code, r²SCAN DFPT Γ-point phonons, permittivity and Born charges with their ground state (7 atoms, 128 k-points, 9×9×9 k-mesh for the density and further k-points of its own for the field's response): 6.8 min on 4 vCPUs (Intel Xeon 6975P-C).", "pydefect, finite-size charge corrections, 10 runs: 2 s each on 4 vCPUs, summing to 20 s.", "Its runs, timed or not, include those on the perfect crystal, and the semilocal search for the defect's structures."]}}